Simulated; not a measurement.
{"formula": "LaWN3", "space_group": "R3c", "property": "infrared spectrum", "method": {"name": "r²SCAN, from the harmonic vibrations at Γ and the Born charges", "program": "dft", "known_error": "In our tests of r²SCAN on 200 measured infrared and Raman lines of 41 crystals, half of the frequencies were within 1.6% and nine in ten within 7%, soft ones worst, but no intensity was compared with a measurement."}, "notes": ["By symmetry, the optical modes are 4A1 + 9E, seen in both Raman and infrared spectra; and 5A2, seen in neither.", "Only a few kinds of bond are examined in naming a mode's motion, so it may also stretch others.", "The lines are at their harmonic, transverse frequencies. Stability away from Γ wasn't calculated. Intensities are areas, averaged over directions and for a mole of the formula as it's written. A relative one has the largest as 100, and is null where symmetry forbids the line. Brackets give the direction of the field that is absorbed. Only the main shares of the kinetic energy are given.", "The values leave out spin–orbit coupling.", "The remaining notes are on the crystal's structure and ground state.", "The gap in r²SCAN is typically 20 to 30% too narrow, by our tests."], "values": {"infrared_active_lines": 13, "strongest_line_cm-1": 257, "its_intensity_km_per_mol": 7859, "total_intensity_km_per_mol": 16269, "highest_polar_longitudinal_frequency_cm-1": 825, "lines": [{"frequency_cm-1": 86, "symmetry": "E (⊥ c)", "relative_intensity": 5, "raman_active": true, "kinetic_energy": "N 86%"}, {"frequency_cm-1": 130, "symmetry": "A2", "relative_intensity": null, "raman_active": false, "kinetic_energy": "La 98%"}, {"frequency_cm-1": 131, "symmetry": "E (⊥ c)", "relative_intensity": 0, "raman_active": true, "kinetic_energy": "La 87%"}, {"frequency_cm-1": 132, "symmetry": "A1 (∥ c)", "relative_intensity": 2, "raman_active": true, "kinetic_energy": "La 61%, W 31%"}, {"frequency_cm-1": 140, "symmetry": "E (⊥ c)", "relative_intensity": 6, "raman_active": true, "kinetic_energy": "La 63%, W 26%"}, {"frequency_cm-1": 189, "symmetry": "E (⊥ c)", "relative_intensity": 0, "raman_active": true, "kinetic_energy": "W 85%"}, {"frequency_cm-1": 235, "symmetry": "A2", "relative_intensity": null, "raman_active": false, "kinetic_energy": "W 97%"}, {"frequency_cm-1": 239, "symmetry": "A1 (∥ c)", "relative_intensity": 0, "raman_active": true, "kinetic_energy": "N 99%"}, {"frequency_cm-1": 257, "symmetry": "E (⊥ c)", "relative_intensity": 100, "raman_active": true, "kinetic_energy": "N 81%, W 17%"}, {"frequency_cm-1": 333, "symmetry": "A2", "relative_intensity": null, "raman_active": false, "kinetic_energy": "N 99%"}, {"frequency_cm-1": 336, "symmetry": "A1 (∥ c)", "relative_intensity": 24, "raman_active": true, "kinetic_energy": "N 83%, W 17%"}, {"frequency_cm-1": 349, "symmetry": "E (⊥ c)", "relative_intensity": 5, "raman_active": true, "kinetic_energy": "N 99%"}, {"frequency_cm-1": 495, "symmetry": "E (⊥ c)", "relative_intensity": 0, "raman_active": true, "kinetic_energy": "N 100%"}, {"frequency_cm-1": 499, "symmetry": "A2", "relative_intensity": null, "raman_active": false, "kinetic_energy": "N 100%"}, {"frequency_cm-1": 652, "symmetry": "E (⊥ c)", "relative_intensity": 47, "raman_active": true, "kinetic_energy": "N 99%", "motion": "stretches W–N"}, {"frequency_cm-1": 716, "symmetry": "E (⊥ c)", "relative_intensity": 4, "raman_active": true, "kinetic_energy": "N 93%", "motion": "stretches W–N"}, {"frequency_cm-1": 753, "symmetry": "A1 (∥ c)", "relative_intensity": 13, "raman_active": true, "kinetic_energy": "N 99%", "motion": "stretches W–N"}, {"frequency_cm-1": 983, "symmetry": "A2", "relative_intensity": null, "raman_active": false, "kinetic_energy": "N 99%", "motion": "stretches W–N"}]}, "structure": {"cell": {"a": 5.681, "c": 13.925}, "sites": [["La", "6a", 0, 0, 0], ["W", "6a", 0, 0, 0.2479], ["N", "18b", 0.0006, 0.4511, 0.0186]], "relaxed_in": "r²SCAN", "starting_structure": "a calculated one from the Materials Project"}, "ground_state": {"method": "r²SCAN", "program": "dft", "energy_above_hull_meV_per_atom": 0, "magnetic_order": "none"}, "notes_on_the_results": {"notes": ["The Born charges, as means over directions and each element's atoms, are 4.44 for La, 8.54 for W and −4.33 for N. A line's dipole needn't follow from the mean Born charges, since their principal values run from 5.91 to 9.85 for W and from −7.36 to −2.67 for N."]}, "run_times": {"this_property": ["r²SCAN DFPT Γ-point phonons, permittivity and Born charges with their ground state (10 atoms, 5×5×5 k-mesh, further k-points of its own for the field's response): 27 s on 16 vCPUs (AMD EPYC)."]}}